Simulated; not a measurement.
{"formula": "Cs2InVI6", "space_group": "C2/m", "property": "Bader charges", "method": {"name": "r²SCAN+U+rVV10 (U = 1 eV on V), with Bader's analysis of the density", "program": "our DFT code", "known_error": "In our tests on over 100 crystals, our DFT code's and VASP's mean charges of an element differed by 0.01 e in the median, and by about 0.3 e at most, in perchlorates, where our DFT code's match a calculation with all the electrons."}, "notes": ["A Bader charge is not an oxidation state: in a salt it's usually smaller, and in an alloy it also counts how the atoms share the space.", "Our own script averages the atoms' charges, and gives any maximum of the density on a bond between two like atoms of a non-metal or metalloid to those atoms.", "The values leave out spin–orbit coupling.", "The remaining notes are on the crystal's structure and ground state.", "In our tests on five chlorides and bromides, the gap in r²SCAN with a U was up to 1.5 eV too narrow.", "r²SCAN+U+rVV10 can choose the wrong magnetic order, or give one to a crystal that really has none.", "With a U, an order of the d orbitals can distort a crystal far more than it really does."], "caution": "The crystal's structure or ground state is in some doubt; see the notes after the results.", "structure": {"cell": {"a": 14.558, "b": 8.386, "c": 8.544, "beta": 125.51}, "sites": [["Cs", "4i", 0.2512, 0, 0.7501], ["In", "2a", 0, 0, 0], ["V", "2d", 0, 0.5, 0.5], ["I", "4i", 0.2671, 0, 0.2242], ["I", "8j", 0.0213, 0.2638, 0.2912]], "relaxed_in": "r²SCAN+U+rVV10 (U = 1 eV on V)", "starting_structure": "a calculated one from the Open Quantum Materials Database"}, "values": {"mean_charges_e": {"Cs": 0.85, "In": 0.72, "V": 1.41, "I": -0.64}, "mean_basin_volumes_Å3": {"Cs": 42.7, "In": 26.0, "V": 12.0, "I": 50.1}}, "ground_state": {"method": "r²SCAN+U+rVV10", "program": "our DFT code", "energy_above_hull_meV_per_atom": 107, "magnetic_order": "antiferromagnetic"}, "notes_on_the_results": {"notes": ["The remaining notes are on the crystal's structure and ground state.", "The crystal's relaxation began in space group Fm-3m with 10 atoms in the primitive cell, and didn't keep that symmetry.", "The ground state's band edges weren't searched for again with spin–orbit coupling, so its gap with that may be too wide."]}, "run_times": {"this_property": ["Our DFT code, r²SCAN+U+rVV10 single point with Bader charges (20 atoms, 64 k-points, spin-polarised): 2.5 min on 16 vCPUs (Intel Xeon)."]}}